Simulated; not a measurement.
{"property": "the formation energy and dipole of a step, from a vicinal face", "crystal": "MoSi₂, in the C11b structure", "terrace": "(110)", "step": "the step along [1-11]", "vicinal_face": "(4 3 -1)", "PBEsol_sizes_ang": {"terraces' width": 13.68, "step's period": 4.52, "step's height": 2.26}, "series": ["The step along [1-11] on MoSi₂(110), by the terraces' width", "The step along [1-11] between (110) terraces, on the (4 3 -1) faces of C11b crystals, by the crystal"], "method": "Plane-wave PAW DFT in VASP 6.6.1, in r²SCAN+rVV10, PBEsol, RPBE and LDA, with the datasets Si and Mo_pv (made for PBE), a cutoff of 400 eV and 0.3 eV of first-order Methfessel–Paxton smearing, from which the energies are extrapolated to none. In rVV10, b is 11.95. PBEsol relaxed the atoms, keeping their symmetry, until no force passed 0.010 eV/Å, with rough real-space projectors and 14 k-points in the whole zone. Each method's energy is a single point on that structure, stretched to the method's own bulk lattice, on 64 k-points in PBEsol and as dense a mesh in the others. Each slab's energy includes a small correction for the truncation of its Ewald sum. The runs have no spin. There is no spin–orbit, zero-point or thermal term. No reconstruction was tried, though some real faces and edges have one.", "definitions": "A vicinal face is a regular staircase of terraces and steps, each one layer high. The step's energy is the face's energy less that of its terraces, for each period or length of step, so it includes the steps' interaction at this spacing. The terraces' part is read from a straight line through the energies of relaxed flat slabs of 4 to 12 layers, whose single points have 625 k-points, at as many Mo atoms for the area projected on the terrace. That fit, and the mean that gives the terrace's work function, weight the thicker slabs more. The edge can end at different rows of atoms, and 3 such endings are given, from the lowest in PBEsol up. No edge with partly filled rows or swapped atoms was tried. An edge with more or less Si has an energy that depends on the chemical potentials. It's given midway between the limits that the pure elements set at 0 K, and at each limit, though other compounds may narrow that range. The dipole is the fall in the work function from the flat terrace's, times the face's area for each period of step and the vacuum's permittivity, and is positive with its positive end outward. Each slab was cut from the bulk crystal with a centre of inversion, so that its two faces are alike, and no atom is held. Lengths are in Å, and atoms are listed from the outermost in. Neighbours are those within 3.13 Å as cut. An atom's move and the mean change in its distances to them are from the slab as cut. Its d centre is the mean energy of its filled d states, relative to the Fermi level.", "known_errors": "This method missed our check against 13 measured step energies, some of which are free energies at high temperature. r²SCAN+rVV10's median error was 17% (PBEsol 11%, LDA 14%, RPBE 41%), within our mark of 20%, but only 61% of clearly different pairs came in the right order, where we asked for 80%. Its eight values on Cu, Ag, Pt and Pb were all within 20%, and two on TiN(100) within 31%. On Nb(110) it was five times the measured value, whose surface probably held oxygen. Its dipoles were 28% under the measured one on Cu(111), and 76% under on Pt(111). In PBEsol tests, steps' energies on Cu(111), Cu(100), Ru(0001), Mo(110) and Ir(111) stayed within ±1.5% in slabs 16 to 24 Å thick. Al's were up to 17% higher at 18 Å than at 24 Å with a denser k-mesh and wider smearing, and their dipoles were up to 3.5 times as large, or of the other sign. From 24 to 36 Å, four of Al's then stayed within ±3%, though their dipoles still moved by 10 to 28%. One on Ir(110) varied by ±9% from 18 to 30 Å, one on Pb(100) by ±10% from 18 to 24 Å, and one on Pb(111) by ±13% from 18 to 36 Å. On wide terraces of Cu and Ag, a k-mesh 1.7 times as dense each way moved them by 1 to 3%. Relaxing in each method moved those on Cu, Ru, Mo and TiN(100) by at most 0.5%. None of 13 steps found a lower structure when shaken in a cell twice as long.", "endings": [{"ending": "the first, in which the atom with fewest neighbours is Si, with 5, and each period has no excess of either element", "step_energy_meV_per_period": {"r²SCAN+rVV10": 505, "PBEsol": 558, "RPBE": 398, "LDA": 565}, "step_energy_meV_per_ang": {"r²SCAN+rVV10": 112.0, "PBEsol": 123.5, "RPBE": 87.2, "LDA": 125.5}, "agreement": "The methods agree on its sign, and their range is 33% of their mean.", "changes_in_PBEsol's_energy_per_period_in_numerical_checks": {"a slab about 13 Å thick in place of 18": "-4 meV (1%)", "a k-mesh about 1.25 times as coarse each way": "+1 meV (0%)", "the two flat slabs of the nearest thicknesses in place of the line through all": "-9 meV (2%)"}, "trial_with_spin": "In r²SCAN+rVV10, on the relaxation's k-mesh and begun with 1 μB on each transition-metal atom, the thinner slab kept no moment over 0.05 μB.", "vicinal_face's_surface_energy_J_per_m2": {"r²SCAN+rVV10": 2.668, "PBEsol": 2.553, "RPBE": 2.092, "LDA": 2.617}, "vicinal_face's_work_function_eV": {"r²SCAN+rVV10": 4.3, "PBEsol": 4.32, "RPBE": 4.13, "LDA": 4.51}, "step_dipole_debye_per_period": {"r²SCAN+rVV10": -0.208, "PBEsol": -0.14, "RPBE": -0.184, "LDA": -0.128}, "change_in_PBEsol's_dipole_on_the_thinner_slab": "-0.006 debye (4%)", "in_PBEsol": {"missing_neighbours_per_period_beyond_the_terraces'": 4.0, "fall_in_the_step's_energy_by_relaxation_meV_per_period": 122, "slab": {"face": "(4 3 -1)", "atoms": {"Si": 56, "Mo": 28}, "thickness_in_the_terrace's_layers": 8.0, "cell_ang": [[4.515, 0.0, 0.0], [-1.138, 13.866, 0.0], [0.0, 0.0, 29.6]], "upper_face's_atoms_that_lack_neighbours": ["Si at -0.06 11.57 23.52; 5 neighbours; moved by -0.05 -0.19 -0.07; bonds -2.9%", "Mo at 2.19 10.45 23.28; 7 neighbours; moved by -0.06 -0.02 -0.11; bonds -2.2%; d centre -2.28 eV", "Si at -0.01 9.11 23.13; 8 neighbours; moved by -0.01 -0.07 -0.04; bonds -1.3%", "Si at 2.22 7.93 22.93; 8 neighbours; moved by -0.03 +0.04 -0.04; bonds -0.5%", "Mo at -0.01 6.62 22.64; 8 neighbours; moved by +0.00 +0.00 -0.11; bonds -1.1%; d centre -2.39 eV", "Si at 2.28 5.32 22.49; 8 neighbours; moved by +0.02 -0.01 -0.05; bonds -0.1%", "Si at -0.03 4.05 22.31; 8 neighbours; moved by -0.02 +0.01 -0.02; bonds -0.2%", "Mo at 2.26 2.78 22.01; 8 neighbours; moved by +0.01 +0.02 -0.10; bonds -1.2%; d centre -2.38 eV", "Si at 0.03 1.48 21.91; 8 neighbours; moved by +0.04 +0.01 +0.00; bonds +0.0%", "Si at 2.23 0.22 21.70; 8 neighbours; moved by -0.03 +0.03 +0.01; bonds +0.1%", "Mo at 3.39 12.76 21.48; 9 neighbours; moved by +0.01 +0.00 +0.00; bonds -0.2%; d centre -2.60 eV"]}}}, {"ending": "the second, in which the atom with fewest neighbours is Si, with 5, and each period has 1 more Si atom than the crystal and its terraces would have", "step_energy_meV_per_period": {"r²SCAN+rVV10": 861, "PBEsol": 761, "RPBE": 700, "LDA": 770}, "step_energy_meV_per_ang": {"r²SCAN+rVV10": 190.7, "PBEsol": 168.4, "RPBE": 153.4, "LDA": 171.2}, "agreement": "The methods agree on its sign, and their range is 21% of their mean.", "step_energy_at_the_Mo-rich_limit_meV_per_period": {"r²SCAN+rVV10": 1228, "PBEsol": 1213, "RPBE": 1049, "LDA": 1206}, "step_energy_at_the_Si-rich_limit_meV_per_period": {"r²SCAN+rVV10": 494, "PBEsol": 308, "RPBE": 351, "LDA": 334}, "changes_in_PBEsol's_energy_per_period_in_numerical_checks": {"a slab about 13 Å thick in place of 18": "+6 meV (1%)", "a k-mesh about 1.25 times as coarse each way": "+1 meV (0%)", "the two flat slabs of the nearest thicknesses in place of the line through all": "-9 meV (1%)"}, "trial_with_spin": "In r²SCAN+rVV10, on the relaxation's k-mesh and begun with 1 μB on each transition-metal atom, the thinner slab kept no moment over 0.05 μB.", "vicinal_face's_surface_energy_J_per_m2": {"r²SCAN+rVV10": 2.759, "PBEsol": 2.605, "RPBE": 2.168, "LDA": 2.67}, "vicinal_face's_work_function_eV": {"r²SCAN+rVV10": 4.59, "PBEsol": 4.57, "RPBE": 4.4, "LDA": 4.74}, "step_dipole_debye_per_period": {"r²SCAN+rVV10": -0.688, "PBEsol": -0.548, "RPBE": -0.632, "LDA": -0.512}, "change_in_PBEsol's_dipole_on_the_thinner_slab": "-0.013 debye (2%)", "in_PBEsol": {"missing_neighbours_per_period_beyond_the_terraces'": 4.0, "fall_in_the_step's_energy_by_relaxation_meV_per_period": 106, "slab": {"face": "(4 3 -1)", "atoms": {"Si": 56, "Mo": 27}, "thickness_in_the_terrace's_layers": 7.7, "cell_ang": [[4.515, 0.0, 0.0], [-1.138, 13.866, 0.0], [0.0, 0.0, 29.4]], "upper_face's_atoms_that_lack_neighbours": ["Si at 1.20 11.03 23.51; 5 neighbours; moved by +0.08 -0.08 +0.12; bonds +0.6%", "Si at 3.34 9.81 23.15; 7 neighbours; moved by -0.04 -0.01 -0.03; bonds -0.3%", "Mo at 1.10 8.51 22.85; 8 neighbours; moved by -0.02 -0.03 -0.12; bonds -1.2%; d centre -2.40 eV", "Si at 3.38 7.24 22.69; 8 neighbours; moved by +0.00 -0.02 -0.07; bonds -0.5%", "Si at 1.09 5.97 22.49; 8 neighbours; moved by -0.03 +0.00 -0.05; bonds -0.4%", "Mo at 3.38 4.69 22.23; 8 neighbours; moved by +0.00 +0.01 -0.11; bonds -1.1%; d centre -2.38 eV", "Si at 1.15 3.39 22.08; 8 neighbours; moved by +0.03 -0.01 -0.04; bonds -0.2%", "Si at 3.36 2.14 21.88; 8 neighbours; moved by -0.02 +0.02 -0.03; bonds -0.2%", "Mo at 1.13 0.85 21.60; 8 neighbours; moved by +0.00 +0.02 -0.10; bonds -1.3%; d centre -2.36 eV", "Si at 2.28 13.41 21.49; 8 neighbours; moved by +0.03 +0.00 +0.00; bonds -0.1%", "Si at -0.01 12.17 21.46; 9 neighbours; moved by -0.01 +0.05 +0.19; bonds +1.7%"]}}}, {"ending": "the third, in which the atom with fewest neighbours is Mo, with 5, and each period has 1 fewer Si atom than the crystal and its terraces would have", "step_energy_meV_per_period": {"r²SCAN+rVV10": 1538, "PBEsol": 1650, "RPBE": 1315, "LDA": 1697}, "step_energy_meV_per_ang": {"r²SCAN+rVV10": 340.6, "PBEsol": 365.4, "RPBE": 288.4, "LDA": 377.2}, "agreement": "The methods agree on its sign, and their range is 25% of their mean.", "step_energy_at_the_Mo-rich_limit_meV_per_period": {"r²SCAN+rVV10": 1170, "PBEsol": 1197, "RPBE": 966, "LDA": 1261}, "step_energy_at_the_Si-rich_limit_meV_per_period": {"r²SCAN+rVV10": 1905, "PBEsol": 2102, "RPBE": 1665, "LDA": 2133}, "changes_in_PBEsol's_energy_per_period_in_numerical_checks": {"a slab about 13 Å thick in place of 18": "+14 meV (1%)", "a k-mesh about 1.25 times as coarse each way": "+1 meV (0%)", "the two flat slabs of the nearest thicknesses in place of the line through all": "-8 meV (0%)"}, "trial_with_spin": "In r²SCAN+rVV10, on the relaxation's k-mesh and begun with 1 μB on each transition-metal atom, the thinner slab kept no moment over 0.05 μB.", "vicinal_face's_surface_energy_J_per_m2": {"r²SCAN+rVV10": 2.932, "PBEsol": 2.833, "RPBE": 2.322, "LDA": 2.908}, "vicinal_face's_work_function_eV": {"r²SCAN+rVV10": 3.91, "PBEsol": 3.96, "RPBE": 3.75, "LDA": 4.17}, "step_dipole_debye_per_period": {"r²SCAN+rVV10": 0.442, "PBEsol": 0.46, "RPBE": 0.462, "LDA": 0.423}, "change_in_PBEsol's_dipole_on_the_thinner_slab": "-0.019 debye (4%)", "in_PBEsol": {"missing_neighbours_per_period_beyond_the_terraces'": 4.0, "fall_in_the_step's_energy_by_relaxation_meV_per_period": 195, "slab": {"face": "(4 3 -1)", "atoms": {"Mo": 29, "Si": 56}, "thickness_in_the_terrace's_layers": 8.3, "cell_ang": [[4.515, 0.0, 0.0], [-1.138, 13.866, 0.0], [0.0, 0.0, 29.8]], "upper_face's_atoms_that_lack_neighbours": ["Mo at 3.36 12.33 23.66; 5 neighbours; moved by -0.02 -0.06 -0.14; bonds -4.0%; d centre -1.93 eV", "Si at 1.11 11.17 23.52; 7 neighbours; moved by -0.01 +0.06 -0.07; bonds -0.7%", "Si at 3.37 9.85 23.30; 8 neighbours; moved by -0.01 +0.03 -0.08; bonds -0.6%", "Mo at 1.13 8.57 23.06; 8 neighbours; moved by +0.00 +0.03 -0.11; bonds -0.7%; d centre -2.32 eV", "Si at 3.41 7.26 22.92; 8 neighbours; moved by +0.02 +0.00 -0.04; bonds -0.1%", "Si at 1.09 6.00 22.72; 8 neighbours; moved by -0.03 +0.03 -0.03; bonds +0.1%", "Mo at 3.38 4.70 22.44; 8 neighbours; moved by +0.00 +0.02 -0.09; bonds -0.7%; d centre -2.32 eV", "Si at 1.15 3.36 22.30; 8 neighbours; moved by +0.02 -0.04 -0.02; bonds +0.2%", "Si at 3.36 2.12 22.13; 8 neighbours; moved by -0.03 +0.01 +0.02; bonds +0.0%", "Mo at 1.13 0.82 21.85; 8 neighbours; moved by +0.00 -0.01 -0.05; bonds -1.0%; d centre -2.34 eV", "Si at 2.22 13.40 21.77; 9 neighbours; moved by -0.03 -0.01 +0.08; bonds +0.0%"]}}}], "terrace's_surface_energy_J_per_m2": {"r²SCAN+rVV10": 2.573, "PBEsol": 2.443, "RPBE": 2.019, "LDA": 2.504}, "terrace's_work_function_eV": {"r²SCAN+rVV10": 4.18, "PBEsol": 4.24, "RPBE": 4.02, "LDA": 4.43}, "crystal's_formation_energy_eV_per_formula_unit": {"r²SCAN+rVV10": -1.47, "PBEsol": -1.81, "RPBE": -1.4, "LDA": -1.74}, "bulk_lattices_ang": {"r²SCAN+rVV10": {"a": 3.199, "c": 7.813}, "PBEsol": {"a": 3.191, "c": 7.822}, "RPBE": {"a": 3.229, "c": 7.898}, "LDA": {"a": 3.18, "c": 7.794}}, "run_times": ["r²SCAN+rVV10 fit of a bulk lattice, in VASP, 3 runs (1 to 3 atoms): 108 to 1,175 s each on 16 vCPUs (AMD EPYC, Intel Xeon).", "PBEsol fit of a bulk lattice, in VASP, 3 runs (1 to 3 atoms): 34 to 464 s each on 16 vCPUs (AMD EPYC).", "RPBE fit of a bulk lattice, in VASP, 3 runs (1 to 3 atoms): 27 to 415 s each on 16 vCPUs (AMD EPYC, Intel Xeon).", "LDA fit of a bulk lattice, in VASP, 3 runs (1 to 3 atoms): 26 to 745 s each on 16 vCPUs (AMD EPYC, Intel Xeon).", "PBEsol relaxation of a slab, in VASP, 8 runs (33 to 85 atoms): 645 to 4,768 s each on 32 vCPUs (AMD EPYC, Intel Xeon).", "r²SCAN+rVV10 single point of a slab, in VASP, 9 runs (33 to 85 atoms): 548 to 9,582 s each on 32 vCPUs (AMD EPYC, Intel Xeon).", "PBEsol relaxation of a slab, in VASP, 7 runs (12 to 30 atoms): 307 to 1,913 s each on 16 vCPUs (AMD EPYC, Intel Xeon).", "r²SCAN+rVV10 single point of a slab, in VASP, 7 runs (12 to 30 atoms): 735 to 4,265 s each on 16 vCPUs (AMD EPYC, Intel Xeon).", "PBEsol single point of a slab, in VASP, 11 runs (33 to 85 atoms): 1,536 to 5,025 s each on 32 vCPUs (AMD EPYC, Intel Xeon).", "PBEsol single point of a slab, in VASP, 7 runs (12 to 30 atoms): 276 to 1,912 s each on 16 vCPUs (AMD EPYC).", "RPBE single point of a slab, in VASP, 5 runs (33 to 85 atoms): 875 to 4,007 s each on 32 vCPUs (AMD EPYC, Intel Xeon).", "RPBE single point of a slab, in VASP, 7 runs (12 to 30 atoms): 281 to 1,930 s each on 16 vCPUs (AMD EPYC).", "LDA single point of a slab, in VASP, 5 runs (33 to 85 atoms): 1,580 to 3,365 s each on 32 vCPUs (AMD EPYC, Intel Xeon).", "LDA single point of a slab, in VASP, 7 runs (12 to 30 atoms): 268 to 1,947 s each on 16 vCPUs (AMD EPYC)."]}